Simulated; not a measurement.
{"formula": "C12H10N2O", "space_group": "Pc", "property": "orbital make-up of the electronic states", "method": {"name": "r²SCAN+rVV10, with Löwdin's projections of the states", "program": "our DFT code", "known_error": "In our tests on 61 crystals, our DFT code and VASP agreed within 0.05 eV on a centre and 1 point on a share nine times in ten, but another choice of orbitals often changes a share by 10 to 60% of itself, and typically moves a centre by 0.1 eV, or by 0.3 for an early metal's d and 0.7 for a metal's p."}, "notes": ["Our DFT code projects the states on free atoms' orbitals, made orthogonal by Löwdin's method, and our own script averages over energy, so counts and shares are approximate.", "A shell's centre is the mean energy of the middle 80% of its filled states, over all its element's atoms, and its marks are the means around their 10% and 90% points. Its count includes its share of the bonds, so a formally empty shell has one too.", "Energies are from the valence-band top, and states are counted down to −12 eV. A shell may have gaps between its marks, so its centre is a mean and needn't be a level. Weight in a distant band can pull a mark far out, and the centre too.", "The shares of the highest filled and the lowest empty state are means over any states that are degenerate with them. Those within 0.3 eV can differ, since a flatter band nearby can outweigh that state.", "The rest of the states lies in shells that aren't named, such as most elements' outer s, or in no orbital, as between the atoms.", "The remaining notes are on the crystal's structure and ground state.", "In a crystal of molecules, the gap in r²SCAN+rVV10 was typically 35 to 45% narrower than by G₀W₀ in our tests."], "caution": "Some of these results are doubtful; see the notes after them.", "values": {"filled_shells": {"C 2p": {"electrons_per_atom": 2.8, "centre_eV": -5.04, "lower_mark_eV": -9.9, "upper_mark_eV": -1.2}, "H 1s": {"electrons_per_atom": 0.7, "centre_eV": -6.15, "lower_mark_eV": -10.2, "upper_mark_eV": -3.3}, "O 2p": {"electrons_per_atom": 4.7, "centre_eV": -3.22, "lower_mark_eV": -6.6, "upper_mark_eV": -0.7}, "N 2p": {"electrons_per_atom": 3.7, "centre_eV": -5.03, "lower_mark_eV": -10.3, "upper_mark_eV": -0.9}}, "shares_within_0.3_eV_of_the_valence_band_top_percent": {"C 2p": 67, "N 2p": 23, "O 2p": 8, "the rest": 1}, "shares_within_0.3_eV_of_the_conduction_band_bottom_percent": {"C 2p": 67, "N 2p": 19, "O 2p": 10, "H 1s": 1, "the rest": 4}, "shares_of_the_highest_filled_state_percent": {"C 2p": 67, "N 2p": 26, "O 2p": 6, "the rest": 1}, "shares_of_the_lowest_empty_state_percent": {"C 2p": 63, "N 2p": 21, "O 2p": 11, "H 1s": 1, "the rest": 5}}, "structure": {"cell": {"a": 5.532, "b": 6.179, "c": 14.046, "beta": 106.81}, "sites": [["C", "2a", 0, 0.012, 0], ["C", "2a", 0.0102, 0.1306, 0.2566], ["C", "2a", 0.0751, 0.3524, 0.9336], ["C", "2a", 0.103, 0.1764, 0.5665], ["C", "2a", 0.1683, 0.1729, 0.9917], ["C", "2a", 0.1969, 0.4551, 0.2122], ["C", "2a", 0.2184, 0.2636, 0.2661], ["C", "2a", 0.6673, 0.1874, 0.8938], ["C", "2a", 0.751, 0.3851, 0.1415], ["C", "2a", 0.7758, 0.1927, 0.1941], ["C", "2a", 0.8191, 0.3601, 0.8833], ["C", "2a", 0.9618, 0.4842, 0.6488], ["H", "2a", 0.0291, -0.0209, 0.2969], ["H", "2a", 0.1988, 0.4841, 0.9271], ["H", "2a", 0.3663, 0.1522, 0.0303], ["H", "2a", 0.3592, 0.4439, 0.7175], ["H", "2a", 0.4008, 0.2179, 0.3159], ["H", "2a", 0.4674, 0.1863, 0.8537], ["H", "2a", 0.5689, 0.4383, 0.0945], ["H", "2a", 0.6128, 0.089, 0.1858], ["H", "2a", 0.7399, 0.4967, 0.8362], ["H", "2a", 0.7434, 0.2482, 0.5588], ["O", "2a", 0.3318, 0.2122, 0.5951], ["N", "2a", 0.7531, 0.0172, 0.9523], ["N", "2a", 0.9246, 0.2965, 0.5907]], "relaxed_in": "r²SCAN+rVV10", "starting_structure": "a measured one from the Crystallography Open Database"}, "ground_state": {"method": "r²SCAN+rVV10", "program": "our DFT code", "energy_above_hull_meV_per_atom": 187, "magnetic_order": "none"}, "notes_on_the_results": {"notes": ["What a shell has below the lowest energy that is counted, as in the 2s bands of N, O and F, is left out, so its count can be short. That limit may run through a band here, so the marks and centres of H 1s and N 2p may depend on it.", "The remaining notes are on the crystal's structure and ground state.", "Its volume ends 8% smaller than in the measured structure from which it began. The calculation leaves out thermal and zero-point expansion."]}, "run_times": {"this_property": ["Our DFT code, r²SCAN+rVV10 single point with density of states (50 atoms, 60 k-points, 450-point k-mesh for the density of states): 2.3 min on 16 vCPUs (AMD EPYC)."]}}